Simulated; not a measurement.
{"material": "amorphous SiO₂/largely crystalline HfO₂ with an oxide layer of 75% V and 25% Sn", "family": "dipole layers between amorphous silica and largely crystalline hafnia", "design": {"dopant": "Sn", "codopant": "V", "share": 75}, "added_cations_1e14_per_cm2": {"Sn": 1.81, "V": 5.44}, "method": "Learned potentials made this structure. NEP89 quenched the two films, and PET-MAD relaxed them, and then, with every mass set to 25 u, melted the middle of the stack at 5000 K, held it at 3200 K for 4.5 ps, cooled it to 1400 K in 9 ps and then to 100 K, and relaxed it. r²SCAN at 500 eV (PAW, Γ point, dipole correction) then relaxed it for up to 12 steps, towards 0.12 eV/Å. Atoms tagged 0 stayed where the potentials put them, and those tagged 2 moved as one body. The undoped stacks' and crystalline oxides' values were calculated beforehand in the DFT code, with the same PAW files. A threshold shift is the vacuum step of a blank, which is the same stack with a layer of HfO₂, less this stack's.", "check_against_measurements": "This method missed its check: for six elements, differences between mean shifts were 0.32 V off, where 0.25 was allowed and predicting no change gives 0.44. That supports a large change's direction, and not its size. The other quantities are unchecked. No measured shift was compared for Sn. No measured shift was compared for V.", "limits": "There is no silicon channel, gate metal or fixed charge, and the layer was put at the interface by hand. The potentials have no explicit long-range electrostatics. PET-MAD's energies favour large dipoles more than r²SCAN's do, so it probably exaggerates differences between layers. The slab's free faces can set its gap. The melt's height is fixed by an assumed volume for each oxide, which the added thickness mostly repeats.", "note": "This is one small glass. Its step scatters from glass to glass by 0.6 to 1.2 V, depending on the layer, so only the mean of many is a prediction. A state's shares are as the DFT code divides it among the atoms, and another division would give other shares.", "zero_of_the_shifts": "The blank only adds HfO₂ to HfO₂, which should shift nothing, yet its vacuum step lies 0.26 ± 0.05 V from that of the stack with no layer, for an unknown cause. So the zero of these shifts is unsure by about that much, and those from the blank were mostly more negative than the measured ones. This layer's mean shift is negative from the blank and positive from the stack with no layer, so the calculation doesn't show which way it moves a threshold.", "threshold_shift_of_all_cells_V": {"mean": -0.144, "standard_error": 0.078, "cells": 119, "mean_from_the_stack_with_no_layer": 0.134}, "r2SCAN": {"vacuum_step_hafnia_less_silica_eV": -1.032, "slab_gap_eV": 2.316, "highest_filled_state_shares": {"O": 0.95, "Si": 0.0, "Hf": 0.03, "V": 0.01, "Sn": 0.01}, "lowest_empty_state_shares": {"O": 0.25, "Si": 0.01, "Hf": 0.01, "V": 0.71, "Sn": 0.02}, "threshold_shift_V": -0.79, "largest_force_left_eV_per_angstrom": 0.077, "dopants": {"Sn": {"effective_coordination_number": 4.58, "oxygen_bond_angstrom": 2.002, "share_of_its_oxygens_on_Si": 0.2, "share_of_its_oxygens_on_Hf": 0.6}, "V": {"effective_coordination_number": 3.89, "oxygen_bond_angstrom": 1.721, "share_of_its_oxygens_on_Si": 0.29, "share_of_its_oxygens_on_Hf": 0.54}}, "Si_O_Si_bridges": 44, "oxygens_on_one_Si": 8, "O_O_bonds": 0}, "structure_from_the_learned_potentials": {"cell_angstrom": [10.5, 10.5, 30.0], "elements": "O O Si O O O O O O Si Si Si Si O O Si O Si O O O Si Si O O Si O O Si O O O O Si O Si Si O O Si O O O O O O O O Si O O O Si O O O O Si Si Si Si O Si Si O O O O O Si O O Hf O O Hf O Hf Hf O O O Hf Hf O O Hf O Hf O Hf O O O Hf O Hf O O O O O Hf O O O O O O O O O O O O O O O O Hf O O Hf Hf O O O Hf O O Hf Hf O O O Hf O O Hf Hf O Hf Hf Hf O O V V O O V V V O O O Sn O O V O Sn O O O O O O O O O", "tags": "110010010100100011101110111010101001111001101001011001010110000100111010212121212121211122222212111112212222111211112111111211222211222212212122111111111111111111111111111", "positions_angstrom": [[0.194, 3.161, 12.916], [4.391, 8.499, 10.047], [0.344, 5.976, 6.34], [9.718, 9.804, 5.528], [4.016, 3.126, 10.557], [4.152, 6.838, 8.026], [7.251, 0.693, 5.412], [9.75, 4.819, 11.061], [0.529, 8.757, 7.647], [6.879, 10.126, 11.437], [0.458, 9.596, 9.019], [3.5, 6.407, 6.6], [5.737, 5.85, 11.974], [6.832, 5.11, 6.89], [0.654, 3.058, 8.071], [5.507, 4.121, 6.758], [6.759, 10.335, 9.864], [9.309, 8.758, 11.198], [7.913, 5.604, 9.279], [6.113, 8.684, 8.032], [1.704, 2.252, 10.41], [5.275, 3.834, 9.877], [8.564, 5.872, 10.746], [4.323, 5.068, 6.143], [0.023, 9.236, 12.177], [1.446, 8.56, 11.722], [3.065, 4.668, 16.323], [5.189, 3.599, 8.266], [0.51, 2.089, 9.375], [5.562, 2.706, 5.886], [7.365, 5.889, 11.832], [8.28, 10.356, 7.616], [7.642, 0.937, 11.926], [6.818, 10.139, 8.299], [4.544, 0.043, 5.496], [0.158, 3.225, 14.543], [3.134, 1.884, 10.989], [8.514, 3.108, 18.136], [9.515, 9.543, 9.799], [5.759, 1.071, 6.049], [3.595, 9.379, 7.647], [5.39, 9.943, 12.046], [6.569, 3.015, 10.464], [9.48, 6.137, 7.269], [3.082, 1.676, 12.604], [8.721, 3.647, 7.62], [3.735, 7.748, 5.638], [1.469, 8.837, 10.083], [0.486, 8.895, 6.013], [9.757, 2.338, 10.402], [9.422, 7.218, 10.79], [1.92, 6.02, 6.817], [4.563, 8.34, 8.451], [8.228, 3.306, 12.445], [1.916, 9.595, 5.568], [5.252, 5.364, 10.475], [0.292, 7.362, 5.443], [4.054, 9.616, 11.157], [7.026, 2.42, 11.898], [8.717, 0.44, 6.144], [3.476, 9.358, 6.018], [0.119, 4.393, 5.861], [10.071, 3.192, 6.855], [9.663, 3.346, 11.692], [9.642, 1.796, 6.143], [0.574, 0.648, 8.643], [2.869, 9.192, 12.182], [4.222, 3.047, 14.955], [3.66, 0.482, 10.374], [8.234, 5.179, 7.757], [7.841, 8.914, 11.839], [5.866, 0.78, 7.646], [6.647, 5.892, 23.061], [4.526, 9.568, 18.673], [4.898, 7.005, 22.77], [8.555, 6.904, 16.108], [6.646, 4.518, 24.533], [5.0, 1.755, 20.255], [1.4, 3.228, 24.161], [4.308, 8.541, 15.843], [3.149, 4.519, 24.532], [8.644, 0.077, 18.94], [8.398, 8.478, 24.157], [4.783, 4.934, 20.333], [1.401, 9.733, 22.574], [6.296, 0.325, 20.905], [8.1, 4.306, 20.437], [10.136, 0.47, 20.955], [3.147, 5.892, 23.058], [3.147, 9.768, 24.533], [10.148, 0.645, 23.057], [10.148, 4.521, 24.534], [3.148, 2.078, 24.588], [6.648, 7.328, 24.586], [1.59, 10.249, 20.333], [1.399, 4.482, 22.577], [1.441, 6.933, 20.046], [9.807, 3.249, 20.432], [1.748, 10.061, 18.443], [2.112, 10.188, 15.951], [6.393, 3.264, 20.481], [8.396, 4.483, 22.578], [8.398, 3.228, 24.16], [10.474, 5.775, 20.95], [10.148, 2.08, 24.585], [3.147, 7.327, 24.583], [4.898, 1.756, 22.77], [10.148, 7.331, 24.585], [4.975, 5.984, 15.233], [10.226, 6.577, 17.098], [6.49, 2.854, 16.297], [8.396, 9.732, 22.573], [0.563, 4.734, 15.022], [7.223, 7.619, 17.615], [2.654, 5.261, 13.668], [2.81, 8.452, 20.587], [8.397, 7.007, 22.769], [2.961, 5.768, 20.933], [7.083, 8.332, 20.252], [4.504, 3.187, 17.13], [5.087, 7.009, 19.505], [6.619, 5.741, 21.015], [9.824, 1.679, 19.072], [6.648, 0.642, 23.06], [3.434, 0.459, 20.927], [1.42, 4.967, 18.887], [10.147, 9.771, 24.526], [1.399, 8.478, 24.157], [4.898, 9.73, 22.576], [1.399, 1.759, 22.77], [8.822, 9.434, 20.456], [1.435, 3.78, 20.487], [4.899, 4.48, 22.575], [6.649, 2.078, 24.586], [6.648, 9.769, 24.532], [4.898, 8.476, 24.159], [1.291, 1.891, 19.741], [8.398, 1.759, 22.769], [3.148, 0.642, 23.061], [3.131, 9.01, 17.353], [1.398, 7.008, 22.768], [4.808, 8.997, 20.469], [10.147, 5.893, 23.061], [4.899, 3.227, 24.159], [2.754, 2.092, 17.211], [7.363, 7.949, 14.875], [8.036, 3.417, 16.486], [0.909, 6.399, 14.024], [5.239, 7.275, 12.598], [9.198, 2.875, 15.25], [1.558, 1.196, 16.468], [6.829, 6.998, 19.139], [4.024, 4.83, 14.441], [3.519, 3.266, 20.51], [0.086, 8.512, 20.203], [5.06, 1.773, 18.365], [5.477, 7.806, 14.526], [2.265, 7.304, 18.092], [8.023, 5.725, 19.028], [4.408, 1.74, 13.777], [5.17, 4.731, 13.025], [1.535, 5.745, 16.971], [9.812, 6.854, 14.32], [1.234, 2.109, 14.981], [0.044, 1.379, 17.245], [4.658, 0.406, 14.58], [1.348, 7.086, 12.41], [5.797, 2.266, 12.917], [7.862, 5.078, 16.139], [4.972, 4.58, 18.421], [1.722, 7.14, 15.24]]}, "structure_after_r2SCAN": {"cell_angstrom": [10.5, 10.5, 30.0], "elements": "O O Si O O O O O O Si Si Si Si O O Si O Si O O O Si Si O O Si O O Si O O O O Si O Si Si O O Si O O O O O O O O Si O O O Si O O O O Si Si Si Si O Si Si O O O O O Si O O Hf O O Hf O Hf Hf O O O Hf Hf O O Hf O Hf O Hf O O O Hf O Hf O O O O O Hf O O O O O O O O O O O O O O O O Hf O O Hf Hf O O O Hf O O Hf Hf O O O Hf O O Hf Hf O Hf Hf Hf O O V V O O V V V O O O Sn O O V O Sn O O O O O O O O O", "tags": "110010010100100011101110111010101001111001101001011001010110000100111010212121212121211122222212111112212222111211112111111211222211222212212122111111111111111111111111111", "positions_angstrom": [[0.364, 3.245, 12.874], [4.417, 8.507, 10.046], [0.344, 5.976, 6.34], [9.718, 9.804, 5.528], [4.125, 3.186, 10.602], [4.152, 6.838, 8.026], [7.251, 0.693, 5.412], [9.86, 4.805, 10.99], [0.529, 8.757, 7.647], [6.984, 10.118, 11.432], [0.458, 9.596, 9.019], [3.5, 6.407, 6.6], [5.892, 5.856, 11.916], [6.832, 5.11, 6.89], [0.654, 3.058, 8.071], [5.507, 4.121, 6.758], [6.795, 10.309, 9.865], [9.401, 8.741, 11.225], [7.967, 5.622, 9.276], [6.113, 8.684, 8.032], [1.847, 2.23, 10.317], [5.37, 3.852, 9.865], [8.685, 5.874, 10.712], [4.323, 5.068, 6.143], [0.133, 9.212, 12.184], [1.562, 8.599, 11.67], [3.37, 4.75, 16.206], [5.189, 3.599, 8.266], [0.586, 2.083, 9.366], [5.562, 2.706, 5.886], [7.519, 5.885, 11.82], [8.28, 10.356, 7.616], [7.769, 0.936, 11.866], [6.818, 10.139, 8.299], [4.544, 0.043, 5.496], [0.444, 3.286, 14.499], [3.257, 1.91, 10.965], [8.822, 3.191, 18.084], [9.545, 9.545, 9.83], [5.759, 1.071, 6.049], [3.595, 9.379, 7.647], [5.504, 9.916, 12.061], [6.696, 3.035, 10.393], [9.48, 6.137, 7.269], [3.179, 1.696, 12.576], [8.721, 3.647, 7.62], [3.735, 7.748, 5.638], [1.529, 8.882, 10.043], [0.486, 8.895, 6.013], [9.879, 2.313, 10.44], [9.544, 7.218, 10.772], [1.92, 6.02, 6.817], [4.563, 8.34, 8.451], [8.348, 3.295, 12.428], [1.916, 9.595, 5.568], [5.393, 5.39, 10.421], [0.292, 7.362, 5.443], [4.168, 9.652, 11.15], [7.157, 2.422, 11.822], [8.717, 0.44, 6.144], [3.476, 9.358, 6.018], [0.119, 4.393, 5.861], [10.071, 3.192, 6.855], [9.785, 3.364, 11.687], [9.642, 1.796, 6.143], [0.574, 0.648, 8.643], [2.949, 9.282, 12.149], [4.504, 3.115, 14.874], [3.854, 0.533, 10.358], [8.234, 5.179, 7.757], [7.937, 8.908, 11.863], [5.866, 0.78, 7.646], [7.037, 5.916, 22.894], [4.888, 9.634, 18.521], [5.288, 7.03, 22.603], [8.882, 6.978, 15.972], [7.036, 4.543, 24.366], [5.388, 1.798, 20.098], [1.79, 3.253, 23.994], [4.625, 8.612, 15.712], [3.539, 4.544, 24.365], [8.996, 0.141, 18.812], [8.788, 8.503, 23.99], [5.16, 4.973, 20.176], [1.791, 9.758, 22.407], [6.674, 0.36, 20.739], [8.483, 4.35, 20.24], [10.516, 0.509, 20.795], [3.537, 5.916, 22.891], [3.538, 9.793, 24.366], [10.538, 0.67, 22.89], [10.538, 4.546, 24.366], [3.538, 2.103, 24.42], [7.038, 7.352, 24.419], [1.971, 10.304, 20.18], [1.79, 4.507, 22.41], [1.821, 6.988, 19.899], [10.197, 3.304, 20.312], [2.083, 10.145, 18.28], [2.44, 10.256, 15.814], [6.761, 3.318, 20.314], [8.786, 4.508, 22.411], [8.788, 3.252, 23.993], [10.876, 5.814, 20.79], [10.538, 2.104, 24.418], [3.537, 7.352, 24.416], [5.288, 1.781, 22.603], [10.538, 7.355, 24.418], [5.234, 6.072, 15.122], [10.555, 6.701, 16.968], [6.814, 2.922, 16.169], [8.786, 9.757, 22.406], [0.847, 4.79, 14.985], [7.559, 7.686, 17.496], [2.881, 5.294, 13.572], [3.185, 8.504, 20.413], [8.788, 7.032, 22.602], [3.333, 5.794, 20.762], [7.458, 8.385, 20.115], [4.852, 3.24, 17.022], [5.452, 7.06, 19.376], [7.004, 5.788, 20.829], [10.184, 1.732, 18.962], [7.038, 0.667, 22.893], [3.823, 0.495, 20.764], [1.755, 5.011, 18.715], [10.537, 9.796, 24.359], [1.789, 8.503, 23.99], [5.288, 9.754, 22.409], [1.79, 1.784, 22.603], [9.202, 9.471, 20.297], [1.808, 3.834, 20.333], [5.289, 4.505, 22.408], [7.039, 2.102, 24.419], [7.039, 9.794, 24.365], [5.288, 8.5, 23.992], [1.659, 1.939, 19.594], [8.788, 1.783, 22.602], [3.538, 0.667, 22.894], [3.472, 9.083, 17.227], [1.788, 7.032, 22.601], [5.19, 9.049, 20.307], [10.537, 5.918, 22.894], [5.289, 3.252, 23.992], [3.082, 2.156, 17.104], [7.656, 7.987, 14.738], [8.349, 3.486, 16.418], [1.198, 6.431, 13.904], [5.396, 7.285, 12.516], [9.501, 2.912, 15.211], [1.886, 1.249, 16.371], [7.198, 7.045, 19.018], [4.252, 4.899, 14.387], [3.901, 3.304, 20.322], [0.469, 8.565, 20.036], [5.428, 1.815, 18.202], [5.774, 7.869, 14.393], [2.622, 7.36, 17.937], [8.458, 5.832, 18.895], [4.535, 1.778, 13.724], [5.383, 4.725, 12.966], [1.83, 5.822, 16.835], [10.084, 6.848, 14.19], [1.557, 2.191, 14.892], [0.359, 1.458, 17.117], [4.862, 0.477, 14.548], [1.56, 7.091, 12.274], [5.875, 2.249, 12.769], [8.203, 5.145, 16.079], [5.369, 4.656, 18.257], [2.006, 7.23, 15.085]]}, "run_times": ["melt and quench of 2 cells with the learned potential PET-MAD, 64 runs (171 atoms): 2,137 to 6,844 s each on 4 vCPUs (AMD EPYC, Intel Xeon).", "r²SCAN relaxation, 128 runs (171 atoms): 112 to 1,856 s each on 16 vCPUs (AMD EPYC, Intel Xeon).", "HSE06 single point, 4 runs (171 atoms): 634 to 1,281 s each on 16 vCPUs (AMD EPYC, Intel Xeon)."]}